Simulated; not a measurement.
{"property": "migration barrier, by several methods", "host": "ZnS", "host_structure": "zinc-blende", "defect": "interstitial In", "charge": 1, "unpaired_electrons": 0, "definition": "The highest point of the lowest path that was found on which the guest can travel without end in at least one direction, counted from the defect's lowest form (a form is a relaxed local minimum), at a fixed charge and spin. As for diffusion in equilibrium, the path needn't pass through that form, though a guest that starts there has to get out of it first. The guest may take a host atom's site while that atom stays beside it (within 3.3 Å for the lowest form, unless the path has a lower one, and about 4.7 Å on the way, or 0.3 Å more in the larger cell). It leaves out the energy to form the defect, and any trapping at others. That path is r²SCAN's, for travel in all three dimensions, to within about 0.05 eV. A rough first look in r²SCAN tried the charges +3 and +1. This one was taken as the lowest of those over part of the gap. It needn't be the stable one at a given Fermi level.", "in_every_method": "The structures are r²SCAN's, in fixed supercells on the host's r²SCAN lattice, and the other methods' values are at those. A method shares the doubts of those that it builds on. There is no zero-point, thermal or spin–orbit term, and the two functionals have no added dispersion term. The values are for supercells with no spin polarisation, and a state with opposite moments on two parts of the defect can be lower. A charged cell has a uniform background, and no correction, which would nearly cancel in a barrier.", "check_against_measurements": "Only the two functionals were set against measurements of anything like this defect. The search can miss a lower form or path, which no later method would mend, and a measured barrier can include trapping or be along a harder direction.", "methods": [{"method": "r²SCAN", "program": "dft", "how": "Plane-wave PAW DFT, on the host's r²SCAN lattice, with the supercell fixed and all atoms free. Forms were relaxed from many starts and joined by climbing-image elastic bands, in r²SCAN at 420 eV, in 64 sites with 2×2×2 k-points. The search then went on from its low forms and hops in 216 sites with one mean-value k-point. In all it took 164 relaxations and 100 bands in r²SCAN. r²SCAN's barrier is from single points on the deciding structures, at 520 eV with 2×2×2 k-points. Those runs were made earlier, and aren't among the times below.", "known_error": "It missed 10 loosely measured barriers of interstitials, most in nitrides, by 0.43 eV on average (at worst 1.15 too low).", "barrier_eV": 0.39}, {"method": "HSE06", "program": "dft", "how": "r²SCAN's value, plus the change from r²SCAN to HSE06 in self-consistent single points, in 64 sites at 520 eV with 2×2×2 k-points.", "known_error": "With its own structures it did about as well as r²SCAN on those.", "barrier_eV": 0.33}, {"method": "RPA+ on r²SCAN's orbitals", "program": "dft", "how": "r²SCAN's value, plus the change from r²SCAN to exact exchange with random-phase correlation and a local short-range correction, evaluated once on r²SCAN's orbitals. That is for the whole cell of 64 sites at 500 eV, without the cores' correlation, at the one k-point (½, ½, 0).", "known_error": "It wasn't checked on this sort of defect, and was no nearer than r²SCAN to other guests' measured barriers. Another k-point moved its change by up to 0.24 eV in a test with a small gap, and by 0.03 or less in four others.", "barrier_eV": 0.29, "each_run_with_its_scf": ["30.0 minutes on 32 vCPUs, with 18 GiB", "38.7 minutes on 32 vCPUs, with 18 GiB"]}, {"method": "RPA+ on HSE06's orbitals", "program": "dft", "how": "HSE06's value, plus the change from HSE06 to exact exchange with random-phase correlation and a local short-range correction, evaluated once on HSE06's orbitals. That is for the whole cell of 64 sites at 500 eV, without the cores' correlation, at the one k-point (½, ½, 0).", "known_error": "It wasn't checked on this sort of defect, and was no nearer than r²SCAN to other guests' measured barriers. Other k-points moved its change by up to 0.05 eV in five hops in Si and Ge.", "barrier_eV": 0.29, "each_run_with_its_scf": ["23.3 minutes on 32 vCPUs, with 24 GiB", "50.4 minutes on 32 vCPUs, with 24 GiB"]}, {"method": "CCSD(T) embedded in RPA+", "program": "dft", "how": "The value in RPA+ on HSE06's orbitals, plus the change when coupled cluster with singles, doubles and perturbative triples replaces it for a region around the defect, in the same cell and at the same k-point. It keeps about 8 to 11 virtual natural orbitals for each occupied one, with an MP2 correction for more. The rest of the crystal stays in RPA+.", "known_error": "It wasn't checked on this sort of defect, and was no nearer than r²SCAN to other guests' measured barriers. A larger region or more virtual orbitals moved it by up to 0.03 eV in five simple closed-shell hops.", "why_null": "It wasn't run, since a region of whole shells, with all the nearest neighbours of the atoms that change, would have over about 48 occupied orbitals, the limit that was set for these machines' memory.", "barrier_eV": null}], "structures": {"about": "r²SCAN's places in the smaller cell, in Å, of the atoms near the change, at the minimum and then at the saddle, where like atoms are paired by nearness. The saddle needn't lie beside the minimum, so the arrows needn't show a single hop, and an atom's periodic image may be nearer to the guest than the place that is shown.", "unit_cell_ang": [[5.389, 0.0, 0.0], [0.0, 5.389, 0.0], [0.0, 0.0, 5.389]], "supercell_ang": [[0.0, -10.778, 0.0], [-10.778, 0.0, 0.0], [0.0, 0.0, -10.778]], "atoms": ["In 0.00 0.00 0.00 → 1.91 0.78 -1.44", "Zn 3.09 2.50 -0.31 → 2.60 2.81 0.11", "Zn -1.45 1.45 1.46 → -0.12 0.10 0.11", "S 4.34 3.82 1.10 → 4.33 3.80 1.12", "S -1.20 -1.95 1.21 → -1.11 -1.64 1.13", "S 1.95 1.20 1.20 → 1.50 1.19 1.46", "S 4.34 1.08 -1.63 → 4.50 0.89 -1.82", "S 1.63 3.75 -1.63 → 1.53 3.96 -1.59", "S -1.20 1.20 -1.95 → -1.27 1.16 -1.59", "S -1.09 1.09 3.81 → -1.15 1.08 3.84", "S -3.81 1.09 1.09 → -3.81 1.08 1.10", "S -1.09 3.81 1.09 → -1.13 3.82 1.12", "Zn -2.51 2.51 -0.56 → -2.55 2.52 -0.21", "Zn 0.57 2.51 2.51 → 0.10 2.59 2.66", "Zn -2.51 -0.57 2.51 → -2.46 -0.25 2.45", "S 1.51 -1.51 -1.51 → 1.80 -1.80 -1.82", "Zn 2.91 -0.25 -2.90 → 3.25 -0.55 -3.30", "Zn 0.31 2.50 -3.09 → 0.20 2.49 -2.94", "S 1.63 1.08 -4.34 → 1.65 1.04 -4.32"]}, "run_times": ["r²SCAN single point, in the DFT code, 2 runs (65 atoms): 19 to 20 s each on 16 vCPUs (AMD EPYC).", "HSE06 single point, in the DFT code, 2 runs (65 atoms): 108 to 114 s each on 16 vCPUs (AMD EPYC).", "RPA+ single point on r²SCAN's orbitals, in the DFT code, 2 runs (65 atoms): 1,803 to 2,322 s each on 32 vCPUs (Intel Xeon).", "RPA+ single point on HSE06's orbitals, in the DFT code, 2 runs (65 atoms): 1,399 to 3,027 s each on 32 vCPUs (Intel Xeon)."]}